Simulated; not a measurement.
{"formula": "Mg(HF)2(AsF6)2", "space_group": "P-1", "property": "electric field gradients and quadrupole couplings", "method": {"name": "r²SCAN+rVV10", "program": "dft", "known_error": "In our tests on 74 crystals, 83 quadrupole couplings of various elements lay typically 10% from the measured ones, and within 25% four times in five, though small ones can be far off."}, "notes": ["The gradients are for atoms at rest. Vzz is the tensor's principal value of largest size. A coupling is the size of eQVzz/h, for the isotope's tabulated quadrupole moment Q (Stone, IAEA, INDC(NDS)-0833, 2021). A site's number counts its element's sites in the structure's order.", "Our tests had no ²H.", "The remaining notes are on the crystal's structure and ground state.", "The gap of a halide in r²SCAN+rVV10 is typically 25 to 35% too narrow, by our tests."], "values": {"sites": {"Mg": {"Vzz_1e21_V_per_m2": -0.72, "asymmetry": 0.59, "isotope": "25Mg", "quadrupole_coupling_size_MHz": 3.48, "highest_NQR_line_MHz": 0.986}, "As": {"Vzz_1e21_V_per_m2": 3.14, "asymmetry": 0.7, "Vzz_axis": "at 52° to its shortest bond (to F)", "isotope": "75As", "quadrupole_coupling_size_MHz": 23.6, "highest_NQR_line_MHz": 12.7}, "H": {"Vzz_1e21_V_per_m2": 3.2, "asymmetry": 0.02, "isotope": "2H", "quadrupole_coupling_size_MHz": 0.221, "highest_NQR_line_MHz": 0.167}, "F1": {"Vzz_1e21_V_per_m2": 21.8, "asymmetry": 0.01}, "F2": {"Vzz_1e21_V_per_m2": 21.0, "asymmetry": 0.17}, "F3": {"Vzz_1e21_V_per_m2": 18.6, "asymmetry": 0.22}, "F4": {"Vzz_1e21_V_per_m2": 18.6, "asymmetry": 0.12}, "F5": {"Vzz_1e21_V_per_m2": 17.5, "asymmetry": 0.15}, "F6": {"Vzz_1e21_V_per_m2": 21.7, "asymmetry": 0.02}, "F7": {"Vzz_1e21_V_per_m2": 21.1, "asymmetry": 0.03}}}, "structure": {"cell": {"a": 4.603, "b": 6.684, "c": 7.45, "alpha": 88.23, "beta": 88.49, "gamma": 77.62}, "sites": [["Mg", "1a", 0, 0, 0], ["As", "2i", 0.4148, 0.269, 0.2756], ["H", "2i", 0.0169, 0.3537, 0.837], ["F", "2i", 0.1666, 0.3075, 0.449], ["F", "2i", 0.1103, 0.2104, 0.8356], ["F", "2i", 0.1555, 0.4275, 0.133], ["F", "2i", 0.2572, 0.0635, 0.199], ["F", "2i", 0.3467, 0.7837, 0.9228], ["F", "2i", 0.3238, 0.8988, 0.6082], ["F", "2i", 0.4343, 0.5249, 0.6876]], "relaxed_in": "r²SCAN+rVV10", "starting_structure": "a guess, made by putting other elements into another crystal's structure, and relaxing or resizing it with learned potentials"}, "ground_state": {"method": "r²SCAN+rVV10", "program": "dft", "energy_above_hull_meV_per_atom": 7, "magnetic_order": "none"}, "notes_on_the_results": {"notes": ["By Löwdin's projections, As's p orbital along the axis of Vzz holds 0.56 electrons, and the two across it 0.56 each on average. These counts move charge from anions to cations, so they compare only between sites with like neighbours, and to about 0.03 electron. In our tests an imbalance of under 0.2 electron followed the gradient poorly."]}, "run_times": {"this_property": ["r²SCAN+rVV10 single point with electric field gradients (19 atoms, 192 k-points): 14 s on 16 vCPUs (Intel Xeon).", "r²SCAN+rVV10 single point (19 atoms, 192 k-points): 11 s on 16 vCPUs (AMD EPYC).", "Together these used 6.7 vCPU-minutes."]}}